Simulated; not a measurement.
{"formula": "Cu2Nb8O21", "space_group": "C2/m", "property": "Seebeck coefficient against doping and temperature", "of": {"carriers": "electrons"}, "method": {"name": "Boltzmann equation at a constant relaxation time, on HSE06's bands with spin–orbit coupling, as our own script fitted them to its levels and r²SCAN's", "program": "The DFT code and BoltzTraP2 26.3.1", "known_error": "In our only tests with gaps over 1 eV in r²SCAN, on three oxides and TiCoSb, whose gaps reach 2.2 eV, it fell short of all 14 measured coefficients, typically by a third. Our checks add no k-points between the lines that a note describes, so a value can occasionally be off by several times what they show, above all where many bands cross near an edge, as in a supercell."}, "notes": ["Each mass is that of one parabolic band with as many electrons and the same conductivity or Seebeck coefficient.", "The values without an axis are for grains of all orientations side by side. In so low a symmetry the axes are the conductivity's principal ones, which are found anew at each doping and temperature.", "While one sign of carrier conducts, the coefficient depends on how the relaxation time changes with energy, and not on its length. The second set of values has scattering in proportion to the density of states, which in doped crystals missed measurements by more, nearly always falling short, and sometimes had the wrong sign.", "The highest power factor is sought among the dopings of 10¹⁷ to 10²¹ per cm³ that give the coefficient the carriers' own sign, and leave the Fermi level within 0.5 eV of the gap.", "Doping only moves the Fermi level in the static crystal's bands, which is crude at 10²¹ per cm³. Phonon drag and polarons are left out, and whether the crystal can be so doped or so heated isn't calculated.", "The remaining notes are on the crystal's structure and ground state.", "r²SCAN binds monovalent Cu in oxides too weakly against divalent Cu and the metal, by about 0.1 eV for each Cu atom in our test against measurement. So it makes Cu₂O unstable against CuO and Cu, though the real one is stable.", "r²SCAN puts Cu's and Ag's filled d levels too high, so such a compound's gap is typically 0.8 to 1.5 eV too narrow, and can close."], "values": {"net_doping_per_cm3": [1e+18, 1e+19, 1e+20, 1e+21], "seebeck_coefficient_microvolt_per_K": {"300 K": [-658, -460, -263, -77], "600 K": [-717, -518, -320, -123], "900 K": [-753, -554, -356, -159]}, "seebeck_coefficient_with_scattering_by_density_of_states_microvolt_per_K": {"300 K": [-620, -422, -228, -48], "600 K": [-685, -487, -289, -93], "900 K": [-723, -524, -326, -128]}, "seebeck_coefficient_by_axis_microvolt_per_K": {"best conducting": {"300 K": [-657, -458, -261, -71], "600 K": [-714, -515, -317, -120], "900 K": [-750, -551, -353, -156]}, "second": {"300 K": [-652, -454, -258, -79], "600 K": [-713, -515, -317, -120], "900 K": [-749, -550, -352, -154]}, "third": {"300 K": [-677, -478, -280, -90], "600 K": [-731, -533, -334, -136], "900 K": [-767, -569, -370, -174]}}, "conductivity_over_relaxation_time_1e18_per_ohm_m_s": {"300 K": [0.013, 0.13, 1.3, 10], "600 K": [0.0094, 0.093, 0.92, 7.5], "900 K": [0.0067, 0.067, 0.66, 5.5]}, "conductivity_over_relaxation_time_by_axis_1e18_per_ohm_m_s": {"best conducting": {"300 K": [0.019, 0.19, 1.9, 15], "600 K": [0.014, 0.13, 1.3, 11], "900 K": [0.0095, 0.095, 0.93, 7.8]}, "second": {"300 K": [0.014, 0.14, 1.3, 10], "600 K": [0.0096, 0.095, 0.93, 7.5], "900 K": [0.0067, 0.067, 0.66, 5.5]}, "third": {"300 K": [0.0061, 0.061, 0.61, 5.7], "600 K": [0.005, 0.05, 0.49, 4.3], "900 K": [0.0038, 0.038, 0.38, 3.3]}}, "fermi_level_above_the_conduction_band_bottom_eV": {"300 K": [-0.14, -0.08, -0.02, 0.08], "600 K": [-0.33, -0.21, -0.09, 0.05], "900 K": [-0.55, -0.37, -0.19, 0.01]}, "conductivity_mass_in_electron_masses": {"300 K": [2.2, 2.2, 2.2, 2.7], "600 K": [3.0, 3.0, 3.1, 3.8], "900 K": [4.2, 4.2, 4.3, 5.1]}, "seebeck_mass_in_electron_masses": {"300 K": [3.6, 3.6, 3.5, 2.7], "600 K": [2.8, 2.8, 2.8, 2.3], "900 K": [2.5, 2.5, 2.5, 2.2]}, "highest_power_factor_over_relaxation_time_1e10_W_per_m_K2_s": {"300 K": 11, "600 K": 14, "900 K": 15}, "doping_at_that_power_factor_per_cm3": {"300 K": 3e+20, "600 K": 5e+20, "900 K": 7e+20}, "seebeck_coefficient_at_that_power_factor_microvolt_per_K": {"300 K": -177, "600 K": -188, "900 K": -195}, "gap_of_these_bands_eV": 2.09}, "structure": {"cell": {"a": 10.575, "b": 6.433, "c": 10.192, "beta": 100.25}, "sites": [["Cu", "4g", 0, 0.2497, 0], ["Nb", "4i", 0.0015, 0, 0.6857], ["Nb", "4i", 0.2445, 0, 0.9353], ["Nb", "4i", 0.3008, 0, 0.2725], ["Nb", "4i", 0.3797, 0, 0.666], ["O", "2c", 0, 0, 0.5], ["O", "4i", 0.0508, 0, 0.8899], ["O", "4i", 0.2028, 0, 0.7248], ["O", "4i", 0.3368, 0, 0.4898], ["O", "4i", 0.4119, 0, 0.8909], ["O", "8j", 0.046, 0.3144, 0.688], ["O", "8j", 0.1579, 0.1838, 0.3129], ["O", "8j", 0.2297, 0.3197, 0.8927]], "relaxed_in": "r²SCAN", "starting_structure": "a measured one from the Crystallography Open Database"}, "ground_state": {"method": "r²SCAN", "program": "dft", "energy_above_hull_meV_per_atom": 12, "magnetic_order": "none"}, "notes_on_the_results": {"notes": ["The bands are r²SCAN's, corrected by a fit to HSE06's own levels at 37 k-points. Near the edges the fit misses a point that is left out of it by about 6 meV, on average.", "The bands have a gap of 2.09 eV, against a gap of 1.03 eV in r²SCAN with spin–orbit coupling.", "Within 0.3 eV of their bottom, the conduction bands have minima at a point near k = (0.99, 0.29, −0.5) (2 valleys), at the zone-boundary point k = (1, 0, 0) (one valley, 0.18 eV higher) and at a point near k = (0.86, 0, 0.31) (2 valleys, 0.23 eV higher). Here k is in the reciprocal axes of the conventional cell. Valleys with a barrier of under 15 meV between them count as one. Where two bands cross, the interpolation can make the crossing look like a valley.", "The sums count the calculated bands' states within 1.2 eV of the band edges, with BoltzTraP2's limit on the Fermi function's argument (fd._FD_XMAX) set to 60. For the second set, our script finds the mean squared velocity at each energy in bins of 0.005 meV, on up to eight randomly shifted k-meshes.", "BoltzTraP2 interpolated the bands from 337 k-points that symmetry leaves distinct, and misses further points near the edges by about 2 meV. The crystal's lattice planes lie up to 10.0 Å apart, so each k-point near a band edge was put on a line of 12 across the zone, at right angles to those planes. As a check, the sums were repeated with lines of half as many, and with a Fourier series that is smoother from one line to the next, each time with other random shifts. That changes the given tables of Seebeck coefficients and conductivities by 2% or less, with a coefficient's size taken as at least 86 μV/K and at most 500."]}, "run_times": {"this_property": ["r²SCAN+SOC single point with band energies, 10 runs (31 atoms, 30 k-points): from 26 s (bands at 7 k-points) to 4.1 min (bands at 52 k-points) on 16 vCPUs, summing to 15 min.", "Gaussian-process model of a hybrid's correction to the bands, 3 runs: 1 to 2 s each on 4 vCPUs (AMD EPYC), summing to 5 s.", "HSE06+SOC single point with band energies, 5 runs (31 atoms, 16 k-points, bands at 6 k-points, light settings): 2.4 to 2.9 min each on 32 vCPUs (AMD EPYC), summing to 13 min.", "BoltzTraP2, band interpolation and Boltzmann transport, 3 runs (31 atoms, 18 bands): from 25 s to 29 s (both of those: 337 irreducible k-points) on 4 vCPUs (Intel Xeon), summing to 80 s.", "BoltzTraP2, band interpolation and search for valleys (31 atoms, 18 bands, 135 irreducible k-points): 3 s on 4 vCPUs (Intel Xeon).", "Together these used 11 vCPU-hours."]}}